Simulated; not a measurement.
{"formula": "Gd5Po2O10Cl3", "space_group": "C2/m", "property": "Mössbauer parameters", "of": {"nucleus": "155Gd"}, "method": {"name": "r²SCAN", "program": "dft", "known_error": "In our tests its isomer shifts missed 17 measured ones by 0.02 mm/s on average, of a range of 0.7."}, "notes": ["The parameters are for atoms at rest. Velocities are for the γ ray of 86.5 keV. The coupling is eQVzz, for the ground level's tabulated quadrupole moment Q of +1270 mb (Stone, IAEA, INDC(NDS)-0833, 2021). A site's number counts its element's sites in the structure's order.", "The isomer shift is against a source in SmPd₃, from the density at the nucleus by a straight line that is fitted to the measured shifts of 17 sites. Thirteen of those sites are in closely related silicides, and none is in an oxide. In our tests on three metals, Vzz was 0.4 to 1.6 times the measured one.", "Spin–orbit coupling is left out, which can move the gradients at and beside Gd and Po. In our tests it moved some heavy elements' by next to nothing, and Bi's in Bi₂Se₃ by over half.", "The gradients are those of the magnetic state, whose order, uneven filling of the orbitals or slight distortion can give a site a gradient or an asymmetry that the structure's symmetry forbids.", "Where the asymmetry is near 1, the signs and Vzz's axis say little.", "The remaining notes are on the crystal's structure and ground state.", "Nearly all the compounds of Po from which the hull is built are copies of like elements' compounds, so a missing competing phase is likelier than usual.", "Without spin–orbit coupling, the gap in r²SCAN of a compound of Pb, Bi or Po can be far wider than the real one, as it is in PbTe and Bi₂Te₃.", "With spin–orbit coupling a gap in r²SCAN is usually too narrow, so it needn't be nearer the real one than the gap without.", "r²SCAN can choose the wrong magnetic order, or give one to a crystal that really has none."], "caution": "The crystal's structure or ground state is in some doubt; see the notes after the results.", "values": {"sites": {"Gd1": {"isomer_shift_mm_per_s": 0.59, "quadrupole_coupling_mm_per_s": 7.78, "Vzz_1e21_V_per_m2": 17.7, "asymmetry": 0.99}, "Gd2": {"isomer_shift_mm_per_s": 0.54, "quadrupole_coupling_mm_per_s": 4.7, "Vzz_1e21_V_per_m2": 10.7, "asymmetry": 0.43, "Vzz_axis": "at 48° to its shortest bond (to O)"}, "Gd3": {"isomer_shift_mm_per_s": 0.51, "quadrupole_coupling_mm_per_s": -9.13, "Vzz_1e21_V_per_m2": -20.7, "asymmetry": 0.18, "Vzz_axis": "along a"}}, "mean_isomer_shift_mm_per_s": 0.54}, "structure": {"cell": {"a": 12.359, "b": 5.623, "c": 10.157, "beta": 91.29}, "sites": [["Gd", "2a", 0, 0, 0], ["Gd", "4i", 0.2898, 0, 0.8992], ["Gd", "4i", 0.4074, 0, 0.2215], ["Po", "4i", 0.093, 0, 0.3378], ["O", "4i", 0.2449, 0, 0.2968], ["O", "8j", 0.0606, 0.2485, 0.199], ["O", "8j", 0.1444, 0.2529, 0.9424], ["Cl", "2d", 0, 0.5, 0.5], ["Cl", "4i", 0.1549, 0, 0.6535]], "relaxed_in": "r²SCAN", "starting_structure": "a guess, made by putting other elements into another crystal's structure, with its cell estimated from like compounds, by learned potentials and a fit to DFT's volumes"}, "ground_state": {"method": "r²SCAN", "program": "dft", "energy_above_hull_meV_per_atom": 0, "magnetic_order": "antiferromagnetic", "kind_of_order_is_decided_in_this_method": false}, "notes_on_the_results": {"notes": ["At Gd1 the asymmetry is so near 1 that the quadrupole coupling and Vzz have no sign.", "No hyperfine field is given, since in our tests at Eu and Gd its contact part was 3 to 8 times the whole measured field.", "The remaining notes are on the crystal's structure and ground state.", "One compound that might be among its lowest competing phases, Po₆Cl₇ (structure by analogy, space group Pnnm, with 104 atoms in its primitive cell), went uncalculated, so the energy above the hull may be too low.", "The magnetic order is undecided, since the lowest states are too close to rank with confidence.", "The ground state's band edges weren't searched for again with spin–orbit coupling, so its gap with that may be too wide."]}, "run_times": {"this_property": ["r²SCAN single point with electric field gradients (40 atoms, 60 k-points, spin-polarised): 2.8 min on 16 vCPUs (Intel Xeon)."]}}